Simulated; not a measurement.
{"formula": "La3Co2Ge4", "space_group": "C2/m", "property": "relaxed structure and formation energy", "method": {"name": "r²SCAN", "program": "dft", "known_error": "On magnetic metals in our tests, it missed measured formation enthalpies by 0.08 eV per atom and volumes by 2% on average. Its competing phases and elements may have used any of our builds. Put on one zero, their energies agreed within 0.13 meV per atom in nine of ten, but about one magnetic run in fifty ended in another state."}, "notes": ["A learned potential took the relaxation's first steps, and DFT finished it. No distortion of lower symmetry was looked for, except any that an order of spins or orbitals brings, so the crystal may be unstable against one.", "The hull is built from a list of measured and predicted phases of these elements, in the same method. Most of those were relaxed by a learned potential and then loosely by DFT, which in a few left the potential's cell as it was.", "In our tests the cohesive energies of 22 transition metals missed by 0.4 eV per atom on average, and a compound carries its elements' errors in proportion.", "The states at the Fermi level are averaged over about 0.1 eV.", "A label such as La1 counts that element's sites, in the structure's order.", "The formation energy is relative to double hcp La, ferromagnetic fcc Co (lower in r²SCAN than its usual form) and diamond Ge.", "r²SCAN puts the magnetic metals Cr, Fe and Co too low in energy beside many of their compounds, so one that has been made can seem unstable, most of all where that element is among its competing phases. In our tests, the formation energies of CoSb, Co₂P, Zr₂Co, HfCo₂, FeGe, FeSi and Cr₃Si lay about 0.1 to 0.2 eV per atom above measured ones, but those of Pt's alloys with Cr or Fe (CrPt₃, FePt, FePt₃ and Fe₃Pt) lay about as far below.", "r²SCAN can give a metal moments that are too large, or that the real one lacks, and can choose the wrong order."], "caution": "Some of these results are doubtful; see the notes after them.", "structure": {"cell": {"a": 11.419, "b": 4.222, "c": 8.473, "beta": 99.03}, "sites": [["La", "2a", 0, 0, 0], ["La", "4i", 0.3455, 0, 0.339], ["Co", "4i", 0.396, 0, 0.7216], ["Ge", "4i", 0.0624, 0, 0.3777], ["Ge", "4i", 0.2792, 0, 0.9254]], "relaxed_in": "r²SCAN", "before_relaxation": {"source": "a calculated one from the Alexandria database", "space_group": "C2/m", "cell": {"a": 11.397, "b": 4.188, "c": 8.449, "beta": 99.54}, "sites": [["La", "2a", 0, 0, 0], ["La", "4i", 0.3396, 0, 0.3437], ["Co", "4i", 0.3982, 0, 0.7256], ["Ge", "4i", 0.0604, 0, 0.3766], ["Ge", "4i", 0.2754, 0, 0.9201]]}}, "values": {"formation_energy_eV_per_atom": -0.673, "energy_above_hull_meV_per_atom": 44, "cohesive_energy_eV_per_atom": 4.76, "band_gap_eV": 0.0, "states_at_fermi_level_per_eV_per_atom": 0.56, "unenhanced_sommerfeld_coefficient_mJ_per_K2_per_mol_of_atoms": 1.33, "density_g_per_cm3": 6.79, "volume_Å3_per_atom": 22.41, "magnetic_order": "antiferromagnetic", "kind_of_order_is_decided_in_this_method": true, "net_moment_μB_per_formula_unit": 0.0, "dimensions_of_bonding": 3, "is_polar": false, "nearest_neighbours_Å": {"Co–Ge": 2.34, "La–Co": 3.07, "La–Ge": 3.17}, "neighbours": {"La1": "8 Ge (2 at 3.17, 4 at 3.27 and 2 at 3.35 Å) and 4 Co at 3.25 Å", "La2": "4 Co (1 at 3.07, 1 at 3.20 and 2 at 3.45 Å) and 8 Ge at 3.23 to 3.47 Å", "Co": "3 Ge (1 at 2.34 and 2 at 2.35 Å) and 6 La at 3.07 to 3.45 Å", "Ge1": "2 Co at 2.35 Å (128° apart), 1 Ge at 2.69 Å and 6 La at 3.17 to 3.30 Å", "Ge2": "1 Co at 2.34 Å, 2 Ge at 2.60 Å and 6 La at 3.24 to 3.47 Å"}, "lowest_mixture_of_other_formulas": [{"formula": "LaCo2Ge2", "space_group": "I4/mmm", "share_of_atoms": 0.556, "formation_energy_eV_per_atom": -0.537, "structure_is_from": "the Materials Project"}, {"formula": "LaGe", "space_group": "Cmcm", "share_of_atoms": 0.444, "formation_energy_eV_per_atom": -0.942, "structure_is_from": "the Materials Project"}], "energy_above_that_mixture_meV_per_atom": 44}, "notes_on_the_results": {"notes": ["Another structure of this formula, one built by analogy in space group C2/m too but with its atoms arranged differently, lies 10 meV per atom below the crystal. That structure has a formation energy of −0.683 eV per atom and 21.6 Å³ per atom, and is listed with 9 atoms in its primitive cell. On its own mesh of k-points, that structure's gap is zero in r²SCAN.", "A non-collinear magnetic order, of which none was calculated, is likely to be lower.", "In its magnetic order, a distortion strains the crystal by up to 0.3% and shifts atoms by up to 0.03 Å, which is averaged out in the structure that is given."]}, "run_times": {"relaxation_and_ground_state": ["The learned potential PET-OMat, first guess at the structure, which DFT may not use (9 atoms): 7 s on 4 vCPUs (AMD EPYC).", "r²SCAN single point, 2 runs (9 atoms): 14 s (162 k-points, light settings) and 21 s (48 k-points, spin-polarised) on 4 vCPUs (AMD EPYC).", "r²SCAN single point, 19 runs (spin-polarised): from 12 s (9 atoms, 162 k-points, light settings) to 1.7 min (18 atoms, 240 k-points) on 16 vCPUs, summing to 10 min.", "r²SCAN relaxation, 4 runs (spin-polarised): from 44 s (18 atoms, 96 k-points, 5 steps) to 50 s (9 atoms, 200 k-points, 10 steps) on 16 vCPUs (AMD EPYC), summing to 3.1 min.", "r²SCAN single point with band energies (18 atoms, 240 k-points, bands at 357 k-points, spin-polarised): 2.8 min on 16 vCPUs (AMD EPYC).", "Together these used 4.3 vCPU-hours."]}}